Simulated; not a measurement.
{"formula": "C18H13N3O", "space_group": "P-1", "property": "Bader charges", "method": {"name": "r²SCAN+rVV10, with Bader's analysis of the density", "program": "our DFT code", "known_error": "In our tests on over 100 crystals, our DFT code's and VASP's mean charges of an element differed by 0.01 e in the median, and by about 0.3 e at most, in perchlorates, where our DFT code's match a calculation with all the electrons."}, "notes": ["Sites are numbered by element in the order of the structure's list, and are given only where an element's atoms differ by 0.05 e or more.", "A Bader charge is not an oxidation state: in a salt it's usually smaller, and in an alloy it also counts how the atoms share the space.", "Our own script averages the atoms' charges, and gives any maximum of the density on a bond between two like atoms of a non-metal or metalloid to those atoms.", "The remaining notes are on the crystal's structure and ground state.", "In a crystal of molecules, the gap in r²SCAN+rVV10 was typically 35 to 45% narrower than by G₀W₀ in our tests."], "structure": {"cell": {"a": 7.876, "b": 8.436, "c": 10.593, "alpha": 77.14, "beta": 73.96, "gamma": 85.77}, "sites": [["C", "2i", 0.0233, 0.4966, 0.1615], ["C", "2i", 0.028, 0.2304, 0.6152], ["C", "2i", 0.0563, 0.3618, 0.67], ["C", "2i", 0.0834, 0.9902, 0.1941], ["C", "2i", 0.1068, 0.6218, 0.771], ["C", "2i", 0.1227, 0.2163, 0.4884], ["C", "2i", 0.1899, 0.476, 0.5917], ["C", "2i", 0.2133, 0.6075, 0.6475], ["C", "2i", 0.2301, 0.1959, 0.9966], ["C", "2i", 0.2366, 0.0892, 0.1166], ["C", "2i", 0.2532, 0.3307, 0.4111], ["C", "2i", 0.2874, 0.4574, 0.4621], ["C", "2i", 0.3761, 0.2887, 0.9223], ["C", "2i", 0.3906, 0.0735, 0.1613], ["C", "2i", 0.3908, 0.9581, 0.2842], ["C", "2i", 0.4519, 0.063, 0.6612], ["C", "2i", 0.4617, 0.8325, 0.9163], ["C", "2i", 0.4699, 0.7255, 0.0343], ["H", "2i", 0.1118, 0.4855, 0.0648], ["H", "2i", 0.0955, 0.1169, 0.4477], ["H", "2i", 0.1182, 0.7232, 0.8156], ["H", "2i", 0.1116, 0.2005, 0.9629], ["H", "2i", 0.3121, 0.6973, 0.5895], ["H", "2i", 0.3255, 0.3183, 0.3105], ["H", "2i", 0.3328, 0.0916, 0.7345], ["H", "2i", 0.3397, 0.8478, 0.886], ["H", "2i", 0.3719, 0.3713, 0.8287], ["H", "2i", 0.3855, 0.5477, 0.4028], ["H", "2i", 0.3533, 0.6576, 0.0957], ["H", "2i", 0.4239, 0.9507, 0.6354], ["H", "2i", 0.4744, 0.1593, 0.5712], ["O", "2i", 0.059, 0.0001, 0.8336], ["N", "2i", 0.0481, 0.6228, 0.2079], ["N", "2i", 0.1082, 0.8826, 0.3075], ["N", "2i", 0.2562, 0.8665, 0.3524]], "relaxed_in": "r²SCAN+rVV10", "starting_structure": "a measured one from the Crystallography Open Database"}, "values": {"mean_charges_e": {"C": 0.18, "H": 0.07, "O": -1.23, "N": -0.97}, "charges_of_unlike_sites_e": {"C1": 0.6, "C2": 0.37, "C3": 0.55, "C4": 1.44, "C5": -0.05, "C6": 0.0, "C7": -0.01, "C8": -0.04, "C9": -0.02, "C10": -0.03, "C11": -0.03, "C12": -0.03, "C13": -0.04, "C14": -0.02, "C15": 0.64, "C16": -0.02, "C17": -0.04, "C18": -0.04, "H1": 0.06, "H2": 0.07, "H3": 0.1, "H4": 0.12, "H5": 0.07, "H6": 0.06, "H7": 0.1, "H8": 0.09, "H9": 0.05, "H10": 0.07, "H11": 0.1, "H12": 0.02, "H13": 0.03, "N1": -1.28, "N2": -0.87, "N3": -0.77}, "mean_basin_volumes_Å3": {"C": 10.1, "H": 6.5, "O": 17.2, "N": 13.3}}, "ground_state": {"method": "r²SCAN+rVV10", "program": "our DFT code", "energy_above_hull_meV_per_atom": 216, "magnetic_order": "none"}, "run_times": {"this_property": ["Our DFT code, r²SCAN+rVV10 single point with Bader charges (70 atoms, 75 k-points): 58 s on 16 vCPUs (Intel Xeon)."]}}